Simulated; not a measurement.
{"formula": "C10H10CdCl2N2", "space_group": "P2_1/c", "property": "spin–orbit splittings at the band edges", "method": {"name": "r²SCAN with spin–orbit coupling", "program": "dft", "known_error": "In our tests on 11 semiconductors with no atom heavier than tellurium, r²SCAN's split-off energies were typically 5% under the measured ones (in Carrier and Wei, arXiv:cond-mat/0403409), while its gaps are usually too narrow, and its spin splittings have had only one test against measurement (Sakano et al., arXiv:1205.3005)."}, "notes": ["The bands, and so the gap, were made self-consistent with spin–orbit coupling, with no atom moved.", "The crystal has an inversion, which with time reversal keeps every level twofold, so no band's spins are split.", "Coordinates of k are in the reciprocal axes of the conventional cell.", "The remaining notes are on the crystal's structure and ground state.", "The gap in r²SCAN+rVV10 is typically 20 to 30% too narrow, by our tests."], "structure": {"cell": {"a": 3.757, "b": 8.503, "c": 17.674, "beta": 96.08}, "sites": [["N", "4e", 0.0539, 0.202, 0.0908], ["H", "4e", 0.0881, 0.0901, 0.3923], ["H", "4e", 0.2004, 0.5344, 0.239], ["H", "4e", 0.1769, 0.6336, 0.9844], ["H", "4e", 0.285, 0.051, 0.1723], ["H", "4e", 0.3842, 0.2402, 0.7732], ["Cd", "2a", 0, 0, 0], ["C", "4e", 0.0002, 0.5275, 0.8756], ["C", "4e", 0.0491, 0.6507, 0.927], ["C", "4e", 0.1596, 0.059, 0.6973], ["C", "4e", 0.2064, 0.1723, 0.1612], ["C", "4e", 0.2632, 0.2119, 0.7164], ["Cl", "4e", 0.4623, 0.151, 0.9228]], "relaxed_in": "r²SCAN+rVV10", "starting_structure": "a measured one from the Crystallography Open Database"}, "values": {"r²SCAN_gap_without_the_coupling_eV": 3.7, "r²SCAN_gap_with_the_coupling_eV": 3.69, "valence_top_at": "Γ", "conduction_bottom_at": "zone-boundary point k = (0.5, 0, 0)", "valence_spin_splitting_meV": 0, "valence_spin_splitting_coefficient_α_eV_Å": 0, "conduction_spin_splitting_meV": 0, "conduction_spin_splitting_coefficient_α_eV_Å": 0}, "ground_state": {"method": "r²SCAN+rVV10", "program": "dft", "energy_above_hull_meV_per_atom": 186, "magnetic_order": "none"}, "notes_on_the_results": {"notes": ["Without the coupling, neither edge is a threefold level that lies clear of the other bands, so no split-off energy is given."]}, "run_times": {"this_property": ["r²SCAN single point, 2 runs (50 atoms): 8 s (20 k-points) and 14 s (80 k-points) on 16 vCPUs (AMD EPYC).", "r²SCAN single point with band energies, 3 runs (50 atoms, 20 k-points): from 12 s (bands at 34 k-points) to 24 s (bands at 49 k-points) on 16 vCPUs (AMD EPYC), summing to 60 s.", "r²SCAN+SOC single point with band energies (50 atoms, 20 k-points, with a search for the band edges over many further k-points): 33 s on 16 vCPUs (AMD EPYC).", "Together these used 31 vCPU-minutes."]}}